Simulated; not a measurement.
{"formula": "Ba2BiFeS5", "space_group": "Pnma", "property": "formation and cohesive energy", "units": {"formation energy": "eV per atom", "cohesive energy": "eV per atom"}, "notes": ["The measured volume is a single paper's, mostly at room temperature, and other papers' can differ from it by 1 or 2%.", "These energies are for 0 K, without zero-point motion, and without spin–orbit coupling unless their method names it.", "The starting structure is a measured one from the Crystallography Open Database, with 36 atoms in the primitive cell.", "Each ground state has the lowest of a few collinear magnetic orders, which needn't be the real crystal's.", "A method without structure_from relaxed the crystal itself. Its time sums all of its runs on this crystal, with any search of magnetic orders. A method with structure_from starts from that ground state, whose runs its time leaves out, and so does one with relaxed_again_from, which then relaxes the crystal by its own method. Runs on elements and free atoms, which many crystals share, are mostly left out too. Machines differ, so like runs' times can differ severalfold. K-points are counted before symmetry."], "calculated": {"the local density approximation": [{"method": "LDA", "program": "our DFT code", "notes": ["Its PAW files were made for PBE, and in tests two programs' LDA formation energies typically differed by 0.01 eV per atom, and by 0.02 in oxides."], "values": {"formation energy": -1.216}, "volume_above_measured_percent": -9.6, "magnetic_order": "antiferromagnetic", "vCPU_hours": 5.3, "longest_run": "Our DFT code, LDA single point with band energies (72 atoms, 32 k-points, bands at 59 k-points, spin-polarised): 4.0 min on 16 vCPUs (Intel Xeon)"}], "GGAs": [{"method": "BLYP", "program": "our DFT code", "values": {"formation energy": -1.261}, "volume_above_measured_percent": 11.5, "magnetic_order": "antiferromagnetic", "vCPU_hours": 5.3, "longest_run": "Our DFT code, BLYP single point with band energies (72 atoms, 16 k-points, bands at 56 k-points, spin-polarised): 6.0 min on 16 vCPUs (AMD EPYC)"}, {"method": "PBE", "program": "our DFT code", "values": {"formation energy": -1.202}, "volume_above_measured_percent": 2.9, "magnetic_order": "antiferromagnetic", "vCPU_hours": 5.8, "longest_run": "Our DFT code, PBE single point with band energies (72 atoms, 24 k-points, bands at 56 k-points, spin-polarised): 8.3 min on 16 vCPUs (Intel Xeon)"}, {"method": "PBEsol", "program": "our DFT code", "values": {"formation energy": -1.212}, "volume_above_measured_percent": -5.3, "magnetic_order": "antiferromagnetic", "vCPU_hours": 5.0, "longest_run": "Our DFT code, PBEsol single point with band energies (72 atoms, 32 k-points, bands at 59 k-points, spin-polarised): 4.9 min on 16 vCPUs (Intel Xeon)", "notes_on_the_results": {"notes": ["Its formation energy is from bcc Ba (space group Im-3m), rhombohedral Bi (space group R-3m), hcp Fe (space group P6_3/mmc, antiferromagnetic in PBEsol, unlike the real metal; PBEsol puts this form 37 meV per atom lower than bcc Fe) and orthorhombic S₈ (space group Fddd)."]}}, {"method": "revPBE", "program": "our DFT code", "values": {"formation energy": -1.156}, "volume_above_measured_percent": 7.8, "magnetic_order": "antiferromagnetic", "vCPU_hours": 4.6, "longest_run": "Our DFT code, revPBE single point with band energies (72 atoms, 24 k-points, bands at 56 k-points, spin-polarised): 4.4 min on 16 vCPUs (Intel Xeon)"}, {"method": "RPBE", "program": "our DFT code", "values": {"formation energy": -1.154}, "volume_above_measured_percent": 9.6, "magnetic_order": "antiferromagnetic", "vCPU_hours": 5.5, "longest_run": "Our DFT code, RPBE single point with band energies (72 atoms, 24 k-points, bands at 56 k-points, spin-polarised): 6.1 min on 16 vCPUs (Intel Xeon)"}], "GGAs with dispersion forces": [{"method": "PBE+D3", "program": "our DFT code", "values": {"formation energy": -1.265}, "volume_above_measured_percent": -3.8, "magnetic_order": "antiferromagnetic", "vCPU_hours": 6.3, "longest_run": "Our DFT code, PBE+D3 single point with band energies (72 atoms, 32 k-points, bands at 49 k-points, spin-polarised): 8.0 min on 16 vCPUs (Intel Xeon)"}, {"method": "revPBE+D3", "program": "our DFT code", "values": {"formation energy": -1.286}, "volume_above_measured_percent": -5.1, "magnetic_order": "antiferromagnetic", "vCPU_hours": 6.2, "longest_run": "Our DFT code, revPBE+D3 single point with band energies (72 atoms, 32 k-points, bands at 59 k-points, spin-polarised): 9.7 min on 16 vCPUs (Intel Xeon)"}], "meta-GGAs": [{"method": "LAK", "program": "VASP 6.6.1", "values": {"formation energy": -1.451}, "volume_above_measured_percent": 7.3, "magnetic_order": "antiferromagnetic"}, {"method": "r²SCAN", "program": "our DFT code", "values": {"formation energy": -1.436, "cohesive energy": 4.3}, "volume_above_measured_percent": 2.4, "magnetic_order": "antiferromagnetic", "vCPU_hours": 6.4, "longest_run": "Our DFT code, r²SCAN single point with band energies (72 atoms, 24 k-points, bands at 27 k-points, spin-polarised): 6.7 min on 16 vCPUs (Intel Xeon)"}, {"method": "r²SCAN", "program": "VASP 6.6.1", "values": {"formation energy": -1.439, "cohesive energy": 4.29}, "volume_above_measured_percent": 2.4, "magnetic_order": "antiferromagnetic"}, {"method": "r²SCAN+D3", "program": "our DFT code", "values": {"formation energy": -1.457}, "volume_above_measured_percent": -0.2, "magnetic_order": "antiferromagnetic", "vCPU_hours": 6.2, "longest_run": "Our DFT code, r²SCAN+D3 single point with band energies (72 atoms, 24 k-points, bands at 17 k-points, spin-polarised): 4.7 min on 16 vCPUs (Intel Xeon)"}, {"method": "r²SCAN+D4", "program": "our DFT code", "values": {"formation energy": -1.446}, "volume_above_measured_percent": 0.6, "magnetic_order": "antiferromagnetic", "vCPU_hours": 5.7, "longest_run": "Our DFT code, r²SCAN+D4 single point with band energies (72 atoms, 24 k-points, bands at 27 k-points, spin-polarised): 3.5 min on 16 vCPUs (Intel Xeon)"}, {"method": "r²SCAN+rVV10", "program": "our DFT code", "values": {"formation energy": -1.453, "cohesive energy": 4.49}, "volume_above_measured_percent": -0.4, "magnetic_order": "antiferromagnetic", "vCPU_hours": 4.5, "longest_run": "Our DFT code, r²SCAN+rVV10 single point with band energies (72 atoms, 24 k-points, bands at 33 k-points, spin-polarised): 3.5 min on 16 vCPUs (AMD EPYC)"}, {"method": "r²SCAN+rVV10, corrected for spin–orbit coupling", "program": "our DFT code", "structure_from": "r²SCAN+rVV10", "spin_orbit_shift_from": {"formation energy": "r²SCAN+rVV10+SOC in our DFT code"}, "values": {"formation energy": -1.42}, "vCPU_hours": 18, "longest_run": "Our DFT code, r²SCAN+rVV10+SOC single point with band energies (72 atoms, 9 k-points, bands at 10 k-points): 69 min on 16 vCPUs (AMD EPYC)"}, {"method": "r²SCAN, corrected for spin–orbit coupling", "program": "our DFT code", "structure_from": "r²SCAN", "spin_orbit_shift_from": {"formation energy": "r²SCAN+SOC in our DFT code"}, "values": {"formation energy": -1.403}, "vCPU_hours": 41, "longest_run": "Our DFT code, r²SCAN+SOC single point with band energies (72 atoms, 9 k-points, bands at 10 k-points): 2.5 h on 16 vCPUs (Intel Xeon)"}], "hybrid functionals": [{"method": "B3LYP", "program": "our DFT code", "values": {"formation energy": -1.44}, "volume_above_measured_percent": 9.8, "magnetic_order": "antiferromagnetic", "vCPU_hours": 28, "longest_run": "Our DFT code, B3LYP single point (72 atoms, 2 k-points, spin-polarised): 17 min on 32 vCPUs (AMD EPYC)"}, {"method": "HSE06", "program": "our DFT code", "values": {"formation energy": -1.389}, "volume_above_measured_percent": 3.0, "magnetic_order": "antiferromagnetic", "vCPU_hours": 25, "longest_run": "Our DFT code, HSE06 single point (72 atoms, 2 k-points, spin-polarised): 15 min on 32 vCPUs (AMD EPYC)"}, {"method": "HSE06+D3", "program": "our DFT code", "values": {"formation energy": -1.473}, "volume_above_measured_percent": -4.5, "magnetic_order": "antiferromagnetic", "vCPU_hours": 21, "longest_run": "Our DFT code, HSE06+D3 single point (72 atoms, 2 k-points, spin-polarised): 13 min on 32 vCPUs (AMD EPYC)"}, {"method": "HSEsol", "program": "our DFT code", "values": {"formation energy": -1.403}, "volume_above_measured_percent": -1.9, "magnetic_order": "antiferromagnetic", "vCPU_hours": 146, "longest_run": "Our DFT code, HSEsol relaxation (72 atoms, 2 k-points, spin-polarised, 8 steps): 1.9 h on 32 vCPUs (AMD EPYC)"}, {"method": "PBE0", "program": "our DFT code", "values": {"formation energy": -1.409}, "volume_above_measured_percent": 3.0, "magnetic_order": "antiferromagnetic", "vCPU_hours": 26, "longest_run": "Our DFT code, PBE0 single point (72 atoms, 2 k-points, spin-polarised): 19 min on 32 vCPUs (AMD EPYC)"}, {"method": "r²SCAN0", "program": "our DFT code", "values": {"formation energy": -1.551}, "volume_above_measured_percent": 3.0, "magnetic_order": "antiferromagnetic", "vCPU_hours": 39, "longest_run": "Our DFT code, r²SCAN0 single point (72 atoms, 2 k-points, spin-polarised): 30 min on 32 vCPUs (Intel Xeon)"}, {"method": "r²SCANh", "program": "our DFT code", "values": {"formation energy": -1.484}, "volume_above_measured_percent": 2.6, "magnetic_order": "antiferromagnetic", "vCPU_hours": 36, "longest_run": "Our DFT code, r²SCANh single point (72 atoms, 2 k-points, spin-polarised): 35 min on 32 vCPUs (Intel Xeon)"}, {"method": "HSE06, corrected for spin–orbit coupling", "program": "our DFT code", "structure_from": "HSE06", "spin_orbit_shift_from": {"formation energy": "r²SCAN+SOC in our DFT code"}, "values": {"formation energy": -1.356}, "vCPU_hours": 32, "longest_run": "Our DFT code, r²SCAN+SOC single point with band energies (72 atoms, 9 k-points, bands at 10 k-points): 2.0 h on 16 vCPUs (Intel Xeon)"}]}, "without_a_value": [{"methods": ["AM05 in VASP"], "why": "It ran, and gave no value of this that we count. Its report says: Elemental S couldn't be calculated in AM05, so there is no formation energy."}, {"methods": ["BEEF-vdW in VASP"], "why": "It gave no result. VASP was stopped at our time limit for one cycle."}, {"methods": ["vdW-DF2 in VASP", "rev-vdW-DF2 in VASP", "optB86b-vdW in VASP", "optB88-vdW in VASP", "vdW-DF-cx in VASP", "vdW-DF3-opt2 in VASP", "rVV10 in VASP", "revTPSS in VASP"], "why": "It gave no result. It was stopped before it finished."}, {"methods": ["PBE+U in our DFT code"], "why": "It ran, and gave no value of this that we count."}, {"methods": ["SCAN in VASP"], "why": "Our set-up doesn't run it."}, {"methods": ["MS2 in VASP"], "why": "It gave no result. VASP ran short of memory."}, {"methods": ["OFR2 in VASP"], "why": "Our set-up doesn't run it."}]}